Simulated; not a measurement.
{"formula": "Ca2GeO4", "space_group": "Pnma", "property": "spin–orbit splittings at the band edges", "method": {"name": "r²SCAN with spin–orbit coupling", "program": "dft", "known_error": "In our tests on 11 semiconductors with no atom heavier than tellurium, r²SCAN's split-off energies were typically 5% under the measured ones (in Carrier and Wei, arXiv:cond-mat/0403409), while its gaps are usually too narrow, and its spin splittings have had only one test against measurement (Sakano et al., arXiv:1205.3005)."}, "notes": ["The bands, and so the gap, were made self-consistent with spin–orbit coupling, with no atom moved.", "The crystal has an inversion, which with time reversal keeps every level twofold, so no band's spins are split.", "Coordinates of k are in the reciprocal axes of the conventional cell.", "The remaining notes are on the crystal's structure and ground state.", "The gap in r²SCAN is typically 20 to 30% too narrow, by our tests."], "caution": "The crystal's structure or ground state is in some doubt; see the notes after the results.", "values": {"r²SCAN_gap_without_the_coupling_eV": 4.32, "r²SCAN_gap_with_the_coupling_eV": 4.32, "valence_top_at": "near k = (0, 0, 0.45)", "conduction_bottom_at": "Γ", "valence_spin_splitting_meV": 0, "valence_spin_splitting_coefficient_α_eV_Å": 0, "conduction_spin_splitting_meV": 0, "conduction_spin_splitting_coefficient_α_eV_Å": 0}, "structure": {"cell": {"a": 11.388, "b": 6.777, "c": 5.238}, "sites": [["Ca", "4a", 0, 0, 0], ["Ca", "4c", 0.2204, 0.25, 0.4923], ["Ge", "4c", 0.4039, 0.25, 0.9303], ["O", "4c", 0.0462, 0.25, 0.7125], ["O", "4c", 0.4072, 0.25, 0.2633], ["O", "8d", 0.1637, 0.5438, 0.2837]], "relaxed_in": "r²SCAN", "starting_structure": "a measured one from the Crystallography Open Database"}, "ground_state": {"method": "r²SCAN", "program": "dft", "energy_above_hull_meV_per_atom": 0, "magnetic_order": "none"}, "notes_on_the_results": {"notes": ["Without the coupling, neither edge is a threefold level that lies clear of the other bands, so no split-off energy is given.", "The remaining notes are on the crystal's structure and ground state.", "Learned potentials relaxed some other structures of this formula and put them higher, and DFT didn't calculate them, so one may still be lower."]}, "run_times": {"this_property": ["r²SCAN+SOC single point with band energies (28 atoms, 24 k-points, with a search for the band edges): 16 min on 16 vCPUs (Intel Xeon)."]}}